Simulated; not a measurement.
{"formula": "MgSe2", "space_group": "Pa-3", "property": "relaxed structure and formation energy", "method": {"name": "r²SCAN", "program": "dft", "known_error": "On compounds other than oxides and halides in our tests, it missed measured formation enthalpies by 0.06 eV per atom and volumes by 1.6% on average. Its competing phases and elements may have used any of our builds. Put on one zero, their energies agreed within 0.13 meV per atom in nine of ten, but about one magnetic run in fifty ended in another state."}, "notes": ["A learned potential took the relaxation's first steps, and DFT finished it. No distortion of lower symmetry was looked for, except any that an order of spins or orbitals brings, so the crystal may be unstable against one.", "The hull is built from a list of measured and predicted phases of these elements, in the same method. Most of those were relaxed by a learned potential and then loosely by DFT, which in a few left the potential's cell as it was.", "The formation energy is relative to hcp Mg and trigonal Se.", "The gap in r²SCAN is typically 20 to 30% too narrow, by our tests."], "values": {"formation_energy_eV_per_atom": -0.994, "energy_above_hull_meV_per_atom": 0, "cohesive_energy_eV_per_atom": 3.25, "band_gap_eV": 2.08, "gap_is_direct": false, "least_direct_gap_eV": 2.18, "density_g_per_cm3": 4.46, "volume_Å3_per_atom": 22.6, "magnetic_order": "none", "dimensions_of_bonding": 3, "is_polar": false, "nearest_neighbours_Å": {"Se–Se": 2.38, "Mg–Se": 2.73}, "neighbours": {"Mg": "6 Se at 2.73 Å [MgSe₆ octahedron, angles 86 to 94°]", "Se": "1 Se at 2.38 Å and 3 Mg at 2.73 Å"}, "lowest_mixture_of_other_formulas": [{"formula": "MgSe", "space_group": "P6_3mc", "share_of_atoms": 0.667, "formation_energy_eV_per_atom": -1.473, "structure_is_from": "the Materials Project"}, {"formula": "Se", "share_of_atoms": 0.333}], "energy_above_that_mixture_meV_per_atom": -12}, "structure": {"cell": {"a": 6.473}, "sites": [["Mg", "4a", 0, 0, 0], ["Se", "8c", 0.394, 0.394, 0.394]], "relaxed_in": "r²SCAN", "before_relaxation": {"source": "a calculated one from the Materials Project", "space_group": "Pa-3", "cell": {"a": 6.46}, "sites": [["Mg", "4a", 0, 0, 0], ["Se", "8c", 0.3938, 0.3938, 0.3938]]}}, "notes_on_the_results": {"notes": ["Through its 6 Se, Mg shares corners with 12 Mg (Mg–Se–Mg 114°).", "The MgSe in the mixture lies 11 meV per atom below a measured form, which is in space group Fm-3m (COD 9008673).", "Learned potentials relaxed some other structures of this formula and put them higher, and DFT didn't calculate them. The nearest are in space groups R-3m and Cmc2_1, and are estimated to lie about 100 and 100 meV per atom higher.", "The relaxed crystal is itself among the listed phases, one from the Materials Project, and the Materials Project or the COD lists a sample in its space group.", "No moments survive from a start with parallel spins.", "The band gap is indirect, from a point near k = (0.19, 0, 0) to a point near k = (0.25, 0.25, 0.25). The least direct gap lies at Γ. Here k is in the reciprocal axes of the conventional cell."]}, "run_times": {"relaxation_and_ground_state": ["r²SCAN single point, 2 runs (12 atoms): 12 s (32 k-points, spin-polarised) and 17 s (128 k-points) on 4 vCPUs (Intel Xeon).", "r²SCAN relaxation (12 atoms, 32 k-points, 5 steps): 10 s on 4 vCPUs (Intel Xeon).", "r²SCAN single point with band energies, 2 runs (12 atoms, 32 k-points): 13 s (bands at 34 k-points) and 14 s (bands at 22 k-points) on 4 vCPUs (Intel Xeon).", "Together these used 4.4 vCPU-minutes."]}}